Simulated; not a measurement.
{"formula": "ScRu2Be2", "space_group": "P4/mbm", "property": "Bader charges", "method": {"name": "r²SCAN, with Bader's analysis of the density", "program": "our DFT code", "known_error": "In our tests on over 100 crystals, our DFT code's and VASP's mean charges of an element differed by 0.01 e in the median, and by about 0.3 e at most, in perchlorates, where our DFT code's match a calculation with all the electrons."}, "notes": ["A Bader charge is not an oxidation state: in a salt it's usually smaller, and in an alloy it also counts how the atoms share the space.", "Our own script averages the atoms' charges, and gives any maximum of the density on a bond between two like atoms of a non-metal or metalloid to those atoms.", "The remaining notes are on the crystal's structure and ground state.", "r²SCAN can choose the wrong magnetic order, or give one to a crystal that really has none."], "caution": "The crystal's structure or ground state is in some doubt; see the notes after the results.", "structure": {"cell": {"a": 6.318, "c": 3.082}, "sites": [["Sc", "2a", 0, 0, 0], ["Ru", "4h", 0.1702, 0.6702, 0.5], ["Be", "4g", 0.384, 0.884, 0]], "relaxed_in": "r²SCAN", "starting_structure": "a calculated one from the Open Quantum Materials Database"}, "values": {"mean_charges_e": {"Sc": 1.52, "Ru": -2.11, "Be": 1.36}, "mean_basin_volumes_Å3": {"Sc": 9.5, "Ru": 23.2, "Be": 2.8}}, "ground_state": {"method": "r²SCAN", "program": "our DFT code", "energy_above_hull_meV_per_atom": 2, "magnetic_order": "antiferromagnetic"}, "notes_on_the_results": {"notes": ["The remaining notes are on the crystal's structure and ground state.", "Calculated moments can open a gap as narrow as this crystal's in one that is really a metal, as r²SCAN's do in TaSe₂, though a real gap may also be wider.", "The ground state leaves out spin–orbit coupling, which is strong on Ru, and can change or remove the moments, and with them the order and any gap."]}, "run_times": {"this_property": ["Our DFT code, r²SCAN single point with Bader charges (20 atoms, 360 k-points, spin-polarised): 56 s on 16 vCPUs (Intel Xeon)."]}}